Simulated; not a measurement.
{"title": "Diffusion of Ca through Nb, by vacancies", "series": ["Ca in elemental metals, on the host's site", "Guests in Nb, on the host's site"], "method": "Plane-wave PAW DFT in our DFT code, in a neutral periodic cell of the ideal crystal, of fixed size, at 0 K, with no zero-point energy or spin–orbit coupling. The learned potential PET-OMat-S 1.0 proposed starting structures, and gives none of the values. r²SCAN relaxed them with quicker settings: a 2×2×2 k-mesh, a smearing of 0.2 eV, coarser grids, larger cores for a host's late metals, and plane waves that fade out around 390 eV. r²SCAN's energies are single points at those structures, on a 5×5×5 mesh (interpolated from a coarser one) with that cutoff at 390 eV and a search for lower electronic and magnetic states, and are extrapolated from a smearing of 0.1 eV to none. PBEsol, RPBE and optB86b-vdW gave single points on the coarse mesh, with spin only where r²SCAN has moments and with those structures stretched to each one's own lattice, and take r²SCAN's correction for the mesh.", "search": "The potential found 3 forms and tried 19 paths between them. r²SCAN then made 4 relaxations, screened the saddles that could matter by single points, and made 2 climbing-image elastic bands, from bent starts. No saddle's vibrations were calculated. The search allows one vacancy, within 5.2 Å of the guest, and at most one host atom on a wrong site, so it leaves out clusters of vacancies. This is diffusion through the perfect lattice, while in a real film grain boundaries are often much faster.", "definitions": "The migration barrier is the highest saddle of the lowest path found on which the guest can travel without end, over the defect's lowest form. The pair has to travel as a whole, so the vacancy must also get round the guest, or leave it and come back. A binding energy is positive where the two attract. The activation energies are the highest saddle over the lone guest on its site, with and without the cost of making the vacancy, and hold at low temperature while few guests are paired. But where a vacancy costs less than the binding energy, most guests on these sites are paired in equilibrium, so the one with equilibrium vacancies counts from the pair, and equals the migration barrier. Clusters aren't allowed for. A guest that prefers another sort of site has to pay that difference too. A removed host atom joins the host. A relaxation volume is by how much the defect would swell a free crystal, and directions are on the conventional cell's three axes.", "known_errors": "Against measurements, the main method's activation energies were 7% off on average (0.23 eV, and at worst 32% too low, for Pt in Pt) for self-diffusion in 9 metals, and 6% off on average (0.22 eV, and at worst 17% too high, for Al in Zr) for 14 solutes in Ni, W, Ti and Zr. Differences between guests in one host were off by 0.28 eV, which is 74% of their mean size, and 10 of the 11 over 0.3 eV had the right sign. That misses our mark for the differences. The barrier wasn't checked apart from the other terms. In tests, a final mesh 1.6 times as dense moved 9 barriers by 0.01 eV on average (0.4% of their size, and 0.03 eV at most), and 21 vacancies' formation energies by 0.03 eV on average (1.4% of their size, and 0.13 eV at most). Cells of twice the size moved 14 barriers by 0.09 eV on average (3.0% of their size, and 0.39 eV at most), and 12 vacancies' formation energies by 0.07 eV on average (2.3% of their size, and 0.29 eV at most). VASP in our DFT code's place moved 7 barriers by 0.01 eV on average (0.3% of their size, and 0.02 eV at most), and 4 vacancies' formation energies by 0.01 eV on average (0.3% of their size, and 0.02 eV at most). The search can miss a lower path or form. Of 53 routes that a test searched again, twice as hard and with other potentials, 4 ended with a saddle or a resting form over 0.1 eV lower, and 2 with one that much higher, by up to 23% of the barrier. Binding energies are less sure in proportion. The denser mesh moved 7 of them by 0.03 eV on average (9% of their size, and 0.06 eV at most), and the larger cells moved 10 by 0.04 eV (10%, and 0.14 eV at most).", "host": {"name": "Nb", "structure": "body-centred cubic", "space_group": "Im-3m (229)", "r²SCAN lattice constants, Å": [3.304, 3.304, 3.304], "r²SCAN bulk modulus, GPa": 175, "supercell": "108 sites, at least 14.02 Å from their images"}, "values": {"migration barrier, eV": {"r²SCAN": 0.97, "PBEsol": 0.96, "RPBE": 0.88, "optB86b-vdW": 0.93}, "vacancy's formation energy, eV": {"r²SCAN": 2.79, "PBEsol": 2.86, "RPBE": 2.61, "optB86b-vdW": 2.8}, "activation energy with equilibrium vacancies, eV": {"r²SCAN": 2.72, "PBEsol": 2.81, "RPBE": 2.55, "optB86b-vdW": 2.76}, "binding energy of the lowest pair, eV": {"r²SCAN": 1.03, "PBEsol": 1.02, "RPBE": 0.94, "optB86b-vdW": 0.97}, "activation energy at a fixed concentration of vacancies, eV": {"r²SCAN": -0.06, "PBEsol": -0.05, "RPBE": -0.06, "optB86b-vdW": -0.04}, "r²SCAN binding energy of a pair 4.67 Å apart, partly with the quicker settings, eV": 0.12, "the path's highest hop that moves the guest": {"in which": "the guest moves 1.18 Å", "its top over the lowest pair, eV": {"r²SCAN": 0.02, "PBEsol": 0.04, "RPBE": 0.04, "optB86b-vdW": 0.04}}, "directions": "That barrier is for travel in all three dimensions.", "agreement": "r²SCAN, PBEsol, RPBE and optB86b-vdW put the migration barrier from 0.88 to 0.97 eV, a spread of 9% of r²SCAN's value."}, "rates": {"about": "Each is log₁₀ of a rate in s⁻¹, as ν exp(−E/kT) with that functional's energy. ν is 2.9 THz, the frequency in a sine-shaped well of the limiting hop's r²SCAN height, length and mass. That leaves out the entropy and the number of equivalent hops, which can add two or more decades, and an error of 0.1 eV is 0.75 decades at 400 °C.", "one pair's passages over the highest saddle": {"100 °C": {"r²SCAN": -0.7, "PBEsol": -0.6, "RPBE": 0.5, "optB86b-vdW": -0.1}, "400 °C": {"r²SCAN": 5.2, "PBEsol": 5.2, "RPBE": 5.8, "optB86b-vdW": 5.5}, "800 °C": {"r²SCAN": 7.9, "PBEsol": 7.9, "RPBE": 8.3, "optB86b-vdW": 8.1}}, "one guest atom's, with equilibrium vacancies": {"100 °C": {"r²SCAN": -24.3, "PBEsol": -25.4, "RPBE": -22.0, "optB86b-vdW": -24.8}, "400 °C": {"r²SCAN": -7.9, "PBEsol": -8.5, "RPBE": -6.6, "optB86b-vdW": -8.2}, "800 °C": {"r²SCAN": -0.3, "PBEsol": -0.7, "RPBE": 0.5, "optB86b-vdW": -0.5}}}, "the lowest form, in r²SCAN": {"form": "The guest lies off the sites, 0.84 Å from the nearest. Empty sites: Nb (0.8 Å from the guest), Nb (2.0 Å from the guest).", "guest's nearest atoms' distances, Å": {"Nb": [2.94, 2.94, 2.94, 3.05, 3.06, 3.06, 3.26, 3.26, 3.26, 3.54]}, "guest's Bader charge, e": 1.13, "guest's Bader volume, Å³": 13.3, "guest's moment, μB": 0.0, "relaxation volume, Å³": 1.1, "atoms around the guest (x y z from it, Å)": "Nb 1.23 -2.37 -1.23; Nb 1.23 1.24 2.37; Nb -2.36 1.24 -1.24; Nb 2.96 -0.52 0.52; Nb -0.52 -0.51 -2.97; Nb -0.52 2.97 0.51; Nb -2.13 1.25 2.12; Nb -2.13 -2.12 -1.25; Nb 1.24 -2.13 2.13"}, "the highest saddle, in r²SCAN": {"on a hop in which": "an atom of Nb moves 2.42 Å", "that atom's nearest atoms' distances, Å": {"Nb": [2.68, 2.83, 2.83, 2.86, 2.86, 2.94, 3.36, 3.36], "Ca": [3.25]}, "guest's nearest atoms' distances, Å": {"Nb": [2.96, 2.96, 2.98, 3.07, 3.08, 3.08, 3.14, 3.22, 3.22, 3.22, 3.25, 3.53, 3.54, 3.54]}, "guest's Bader charge, e": 1.12, "guest's Bader volume, Å³": 12.5, "guest's moment, μB": 0.0, "relaxation volume, Å³": 1.6, "atoms around the guest (x y z from it, Å)": "Nb 1.56 2.01 1.51; Nb -2.01 -1.56 1.51; Nb 1.56 -1.56 -1.99; Nb -1.87 1.87 1.55; Nb 1.49 1.90 -1.91; Nb -1.90 -1.49 -1.91; Nb -0.16 0.16 3.14; Nb 3.20 0.26 -0.21; Nb -0.26 -3.20 -0.21; Nb -1.88 1.87 -1.83; Nb 2.22 -2.22 0.80"}, "path": {"about": "Energies here are r²SCAN's with the quicker settings, over form A, which is the lowest with the final ones. These hops can be repeated without end, and each round advances the guest by 0.95 Å along [1 -1 1] on average.", "forms": {"A": {"energy, eV": 0.0, "form": "The guest lies off the sites, 0.84 Å from the nearest. Empty sites: Nb (0.8 Å from the guest), Nb (2.0 Å from the guest)."}, "B": {"energy, eV": 0.91, "form": "The guest is on a site of Nb, 0.11 Å from its centre. Empty site: Nb (4.6 Å from the guest)."}}, "hops": [{"from": "A", "to": "B", "in which": "an atom of Nb moves 2.42 Å", "top, eV": 1.01}, {"from": "B", "to": "A", "in which": "an atom of Nb moves 2.42 Å", "top, eV": 1.01}, {"from": "A", "to": "A", "in which": "the guest moves 1.18 Å", "top, eV": 0.04}]}, "run_times": ["r²SCAN relaxation of the perfect supercell, in our DFT code (108 atoms): 98 s on 16 vCPUs (AMD EPYC).", "r²SCAN single points at the full cutoff, on the fine mesh with a search for lower electronic states, and on the coarse mesh, in our DFT code, 2 runs (107 to 108 atoms): 810 to 901 s each on 16 vCPUs (AMD EPYC).", "single points in PBEsol, RPBE, optB86b-vdW, in our DFT code, 2 runs (107 to 108 atoms): 170 to 197 s each on 8 vCPUs (AMD EPYC).", "relaxations of a reference crystal or molecule in each functional, in our DFT code, 4 runs (1 to 4 atoms): 5 to 15 s each on 8 vCPUs (AMD EPYC, Intel Xeon 6975P-C).", "a search for forms and paths with the learned potential PET-OMat-S 1.0, which only proposes structures (107 atoms): 154 s on 8 vCPUs (AMD EPYC).", "a stretch of the search for the lowest path, which is many r²SCAN relaxations and elastic bands, in our DFT code (107 atoms): 56 s on one H100.", "r²SCAN single points at the full cutoff, on the fine mesh with a search for lower electronic states, and on the coarse mesh, in our DFT code, 4 runs (107 to 108 atoms): 40 to 46 s each on one H100.", "single points in PBEsol, RPBE, optB86b-vdW, in our DFT code, 2 runs (107 to 108 atoms): 17 to 24 s each on one H100.", "a search for single sites' forms with the learned potential PET-OMat-S 1.0, which only proposes structures, 2 runs (107 to 108 atoms): 49 to 119 s each on 4 vCPUs (AMD EPYC).", "r²SCAN relaxations of one site, in our DFT code, 2 runs (107 to 108 atoms): 88 to 170 s each on 8 vCPUs (AMD EPYC, AMD EPYC 9755)."]}